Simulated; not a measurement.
{"formula": "Nd2CuO4", "space_group": "I4/mmm", "property": "the optical frequencies, with the atoms that move in each", "method": {"name": "lattice dynamics at Γ, starting from the crystal as relaxed in optB88-vdW", "program": "VASP 6.6.1", "run_in": "optB88-vdW", "as_run": ["VASP calculated the vibrations at Γ from displacements in optB88-vdW, for the relaxed crystal, in its magnetic order."], "in_general": "The harmonic frequencies at the zone centre of the primitive cell are calculated in the ground state's own method and magnetic order, for a metal or an insulator. They leave out the longitudinal shift, anharmonicity and the rest of the zone, so they can't show that a crystal is stable. Against 15 or more crystals' measurements, r²SCAN's and HSE06's highest frequency was typically 2 or 3% off, more if soft. Our DFT code gives the force constants, or VASP the forces on displaced atoms, from which our own scripts take them. The scripts impose the crystal's symmetry and the acoustic sum rule, and find the modes.", "caveats": ["The ground state's runs didn't search the filling of the open d or f shell, so a state of lower energy, perhaps with a gap, may have been missed.", "Our PAW files hold the 4f electrons of Nd in the core, as those of a trivalent ion, so its 4f moments and levels are left out unless a method treats that shell by name."]}, "notes": ["VASP calculated the vibrations at Γ from displacements in optB88-vdW, for the relaxed crystal, in its magnetic order."], "values": {"lowest_optical_vibration_at_Γ_in_cm⁻¹": 118, "highest_vibration_at_Γ_without_the_longitudinal_shift_in_cm⁻¹": 501}, "structure": {"cell": {"a": 3.97, "c": 12.277}, "sites": [["Nd", "4e", 0, 0, 0.3508], ["Cu", "2a", 0, 0, 0], ["O", "4c", 0, 0.5, 0], ["O", "4d", 0, 0.5, 0.25]], "relaxed_in": "optB88-vdW", "starting_structure": "a measured one from the Crystallography Open Database"}, "notes_on_the_results": {"notes": ["Optical vibrations at Γ in cm⁻¹, each with the element that has the largest share of its kinetic energy: 118 (×2, 52% Cu), 121 (×2, 99% Nd), 123 (81% Cu), 224 (100% Nd), 249 (86% O), 254 (100% O), 264 (×2, 80% O), 341 (100% O), 353 (×2, 90% O), 476 (×2, 88% O), 494 (97% O), 501 (×2, 99% O).", "Each element's frequency in cm⁻¹, if one of its atoms moved in every primitive cell, all in step, with the other atoms held, as a root mean square over sites and directions: Nd 145, Cu 194 and O 378. That leaves out the forces between an atom and its own copies, the nearest 4.0 Å away, so an atom that moved alone could be far faster. The root mean square of all the frequencies at Γ, with the three acoustic ones as zero, is 305 cm⁻¹."]}, "run_times": {"this_calculation": ["VASP, optB88-vdW forces in one displaced cell for Γ phonons, 9 runs (7 atoms, 972 k-points, spin-polarised): 2.1 to 6.3 min each on 16 vCPUs, summing to 38 min."]}}